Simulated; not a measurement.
{"series": "Li in place of Zn at the dislocations of ZnTe", "what_changes": "the dislocation", "about": "These values are gathered from the members' own records, and the series may have further members that aren't given here. A pair of members is compared in the methods that have both. The methods disagree on it if two put it in opposite orders, each by more than any stated margin, and it's otherwise too close to tell if one is within that margin. Signs are counted likewise. A percentage is null where the mean size is within the margin. Agreement between methods doesn't show that they're right.", "quantities": [{"quantity": "the binding energy at the best place found, with the Fermi level at mid-gap unless a note says otherwise, in eV (positive for attraction)", "methods_and_checks": ["Plane-wave PAW DFT, on periodic arrays of dislocations 1 to 4 nm apart. r²SCAN relaxed the structures, and the other methods are single points. This kind of calculation missed its small check against measurements. In Si, r²SCAN binds neutral O 44% and neutral B 90% more strongly than measured, and neutral Au 53% more weakly, though measurements average over sites. A weaker check of sites, mostly against images of nitride alloys, passed with 9 of 10: in eight cases in GaN, AlN and diamond (four from one experiment) r²SCAN puts the solute on the observed side of the core, as its size alone would, and in GaN it picks the dislocation that gathers more Al, but not the one that gathers more Mg. Binding energies in other hosts, and the charge levels, are unchecked."], "members": [{"member": "30° Shockley partial (Te core)", "note": "Its charge is −1 at the core and −1 in the perfect crystal. Its record lists doubts.", "r²SCAN": 0.0, "HSE06": -0.05, "dielectric-dependent r²SCAN hybrid": -0.01}, {"member": "30° Shockley partial (Zn core)", "note": "Its charge is −1 at the core and −1 in the perfect crystal. Its record lists doubts."}, {"member": "perfect screw dislocation (glide set)", "note": "Its charge is −1 at the core and −1 in the perfect crystal.", "r²SCAN": 0.36, "HSE06": 0.37, "dielectric-dependent r²SCAN hybrid": 0.35}]}]}